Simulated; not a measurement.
{"formula": "HfCo4Ni", "space_group": "F-43m", "property": "band gap", "method": {"name": "HSE06, without phonons or spin–orbit coupling", "program": "dft", "known_error": "In our tests HSE06 closed several narrow gaps, of up to 0.3 eV, and an optical one of 0.75 eV. A zero can also be false where the real crystal has a lower symmetry."}, "notes": ["The remaining notes are on the crystal's structure and ground state.", "r²SCAN puts the magnetic metals Cr, Fe and Co too low in energy beside many of their compounds, so one that has been made can seem unstable, most of all where that element is among its competing phases.", "r²SCAN can give a metal moments that are too large, or that the real one lacks, and can choose the wrong order."], "values": {"band_gap_eV": 0.0}, "structure": {"cell": {"a": 6.674}, "sites": [["Hf", "4a", 0, 0, 0], ["Co", "16e", 0.6244, 0.6244, 0.6244], ["Ni", "4c", 0.25, 0.25, 0.25]], "relaxed_in": "r²SCAN", "starting_structure": "a calculated one from the Alexandria database"}, "ground_state": {"method": "r²SCAN", "program": "dft", "energy_above_hull_meV_per_atom": 97, "band_gap_eV": 0.0, "band_gap_with_spin_orbit_eV": 0.0, "magnetic_order": "ferromagnetic"}, "notes_on_the_results": {"notes": ["Neither spin has a gap at the Fermi level in HSE06."]}, "run_times": {"this_property": ["HSE06 single point with band energies (6 atoms, 6×6×6 k-mesh, bands at 6 k-points, spin-polarised): 2.4 min on 16 vCPUs (Intel Xeon).", "HSE06 single point (6 atoms, 6×6×6 k-mesh, spin-polarised): 44 s on 16 vCPUs (Intel Xeon).", "Together these used 49 vCPU-minutes."]}}